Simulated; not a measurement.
{"formula": "FeCuSb4", "space_group": "P2/m", "property": "magnetic ground state among collinear orders", "method": {"name": "r²SCAN", "program": "dft", "known_error": "On metals of V to Ni other than oxides and halides in our tests, it told rightly whether a magnet has a net moment or is an antiferromagnet in 82 of 96, made strong magnets' net moments 14% too large on average, and gave moments to 13 of 22 that have no magnetic order. Its competing phases and elements may have used any of our builds. Put on one zero, their energies agreed within 0.13 meV per atom in nine of ten, but about one magnetic run in fifty ended in another state."}, "notes": ["The moments are spins alone, and a site's is that within a sphere whose radius is about 0.4 of its atom's shortest bond.", "A label such as Sb2 counts that element's sites, in the structure's order.", "The values with spin–orbit coupling rest on a further run, with no atom moved and the spins started along c. All the others leave it out.", "r²SCAN puts the magnetic metals Cr, Fe and Co too low in energy beside many of their compounds, so one that has been made can seem unstable, most of all where that element is among its competing phases.", "Plain r²SCAN's moments in the antiferromagnetic metals that we tested were about right where the measured ones are large, but 1 to 2 μB too high where those are about 2 μB or less. Plain r²SCAN also gives moments, small or large, to many metals that have no magnetic order."], "caution": "Some of these results are doubtful; see the notes after them.", "values": {"magnetic_order": "antiferromagnetic", "kind_of_order_is_decided_in_this_method": false, "net_moment_μB_per_formula_unit": 0.0, "site_moments_μB": {"Fe": [1.96, -1.96], "Sb2": [0.04, -0.04]}, "with_spin_orbit": {"sizes_of_spin_moments_μB": {"Fe": 1.95}}, "without_it_on_the_same_k_points": {"sizes_of_spin_moments_μB": {"Fe": 1.95}}, "list_of_orders": [{"order": "the ground state's order (spins opposed in none of the Fe–Fe pairs at 3.84 Å, none at 5.36 Å and half at 6.49 Å)", "energy_meV_per_magnetic_atom": -11.6}, {"order": "spins opposed in none of the Fe–Fe pairs at 3.84 Å, half at 5.36 Å and all at 6.49 Å", "energy_meV_per_magnetic_atom": -3.5}, {"order": "spins opposed in none of the Fe–Fe pairs at 3.84 Å, all at 5.36 Å and none at 6.49 Å", "energy_meV_per_magnetic_atom": -1.6}, {"order": "spins opposed in none of the Fe–Fe pairs at 3.84 Å, none at 5.36 Å and all at 6.49 Å", "energy_meV_per_magnetic_atom": -1.4}, {"order": "parallel spins", "energy_meV_per_magnetic_atom": 0}, {"order": "spins opposed in all of the Fe–Fe pairs at 3.84 Å, none at 5.36 Å and all at 6.49 Å", "energy_meV_per_magnetic_atom": 4.2}]}, "structure": {"cell": {"a": 5.45, "b": 3.775, "c": 6.485, "beta": 89.76}, "sites": [["Fe", "1a", 0, 0, 0], ["Cu", "1h", 0.5, 0.5, 0.5], ["Sb", "2m", 0.1982, 0, 0.6462], ["Sb", "2n", 0.2867, 0.5, 0.1352]], "relaxed_in": "r²SCAN", "starting_structure": "a calculated one from the Open Quantum Materials Database"}, "ground_state": {"method": "r²SCAN", "program": "dft", "energy_above_hull_meV_per_atom": 91}, "notes_on_the_results": {"notes": ["By their coarse meshes of k-points, the list's energies can be several meV off.", "The magnetic order is undecided, since the lowest states are too close to rank with confidence. One of them has a net moment of 1.5 μB per formula unit, and the values are for another. Spins are parallel out to 5.45 Å, and opposed in half of the Fe–Fe pairs at 6.48 Å and in none at 6.63 Å. The spins form (001) layers 6.5 Å apart, two up and two down.", "This is the lowest state found from 20 collinear starts. The list's distances and energies, per Fe, are from rougher runs with fewer k-points, on the structure to which parallel spins first relaxed. With the two compared states relaxed and with the full k-points, this state lies 3.0 meV per Fe below parallel spins. The list leaves out further states, from +5.9 up.", "In its magnetic order, a distortion shifts atoms by up to 0.01 Å, which is averaged out in the structure that is given."]}}